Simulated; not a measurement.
{"formula": "Y3Mg9Pd2", "space_group": "Immm", "property": "electric field gradients and quadrupole couplings", "method": {"name": "r²SCAN", "program": "our DFT code", "known_error": "In our tests on 74 crystals, 83 quadrupole couplings of various elements lay typically 10% from the measured ones, and within 25% four times in five, though small ones can be far off."}, "notes": ["The gradients are for atoms at rest. Vzz is the tensor's principal value of largest size. A coupling is the size of eQVzz/h, for the isotope's tabulated quadrupole moment Q (Stone, IAEA, INDC(NDS)-0833, 2021). A site's number counts its element's sites in the structure's order.", "The gradient at Pd is what is left of large parts that cancel. In our repeats of gradients over 0.3 × 10²¹ V/m² that passed our other checks, our DFT code's and VASP's sizes differed by over a quarter at 3 of 36 sites of Pd and 12 of 55 of Pt."], "caution": "Some of these results are doubtful; see the notes after them.", "structure": {"cell": {"a": 4.908, "b": 10.754, "c": 12.173}, "sites": [["Y", "2a", 0, 0, 0], ["Y", "4i", 0, 0, 0.2998], ["Mg", "2d", 0.5, 0, 0.5], ["Mg", "8l", 0, 0.278, 0.1308], ["Mg", "8l", 0, 0.3626, 0.3686], ["Pd", "4h", 0, 0.1525, 0.5]], "relaxed_in": "r²SCAN", "starting_structure": "a calculated one from the Alexandria database"}, "values": {"sites": {"Y1": {"Vzz_1e21_V_per_m2": -6.58, "asymmetry": 0.6}, "Y2": {"Vzz_1e21_V_per_m2": -6.6, "asymmetry": 0.21}, "Mg1": {"Vzz_1e21_V_per_m2": -1.26, "asymmetry": 0.55, "Vzz_axis": "along a", "isotope": "25Mg", "quadrupole_coupling_size_MHz": 6.09, "highest_NQR_line_MHz": 1.74}, "Mg2": {"Vzz_1e21_V_per_m2": 1.01, "asymmetry": 0.01, "Vzz_axis": "towards a neighbouring Mg", "isotope": "25Mg", "quadrupole_coupling_size_MHz": 4.88, "highest_NQR_line_MHz": 1.46}, "Mg3": {"Vzz_1e21_V_per_m2": 0.89, "asymmetry": 0.1, "Vzz_axis": "towards a neighbouring Mg", "isotope": "25Mg", "quadrupole_coupling_size_MHz": 4.26, "highest_NQR_line_MHz": 1.28}, "Pd": {"Vzz_1e21_V_per_m2": 6.92, "asymmetry": 0.83, "isotope": "105Pd", "quadrupole_coupling_size_MHz": 110, "highest_NQR_line_MHz": 30.1}}}, "ground_state": {"method": "r²SCAN", "program": "our DFT code", "energy_above_hull_meV_per_atom": 94, "magnetic_order": "none"}, "notes_on_the_results": {"notes": ["At Y1, Y2 and Pd, a coarser mesh of k-points may change the gradient by up to a quarter, or by 0.04 × 10²¹ V/m² where it is small.", "Where the asymmetry is near 1, Vzz's sign and axis say little."]}, "run_times": {"this_property": ["Our DFT code, r²SCAN single point with electric field gradients, 2 runs (14 atoms): 8 s (320 k-points) and 19 s (640 k-points) on 16 vCPUs (AMD EPYC)."]}}